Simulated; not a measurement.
{"fragment": "Rh(CH2CHCHCH2)", "formula": "RhC4H6", "face": "Rh(100)", "about": "Part of a network of reactions for the thermal atomic layer deposition of Rh on itself. The slab was cut from the crystal at rev-vdW-DF2's lattice (a = 3.811 Å), and is 7.6 Å thick, with its lowest 60% of atoms held. In rev-vdW-DF2 its surface energy is 14% above that of the lowest face that was tried, (111). In rev-vdW-DF2's tests of this slab with Cl, CO and an adatom, a finer k-mesh than the energies' moved an energy of adsorption by up to 0.01 eV (0.6%), a wider cell (where the site was the same) by 0.007 eV (0.4%), and more held layers by 0.02 eV (1.1%), where the percentages are of those energies' mean size.", "method": "Plane-wave PAW DFT. rev-vdW-DF2 made the structures and vibrations, from starts that learned potentials proposed, and r²SCAN+rVV10, optB88-vdW and RPBE are single points on those structures. optB88-vdW is close kin to rev-vdW-DF2, so their agreement shows little, and RPBE has no dispersion, so it binds large fragments too weakly. A star marks what is adsorbed. Each fragment is alone in its cell on a clean face, where a film that grows is crowded and rough. Energies are electronic, with no zero-point energy unless they say so. The slab is Rh80, with its lowest 48 atoms held, in a cell of 1.16 nm² by 25 Å, with a dipole correction. Its k-mesh is 2×2 shifted for structures and 3×3 for energies, which are extrapolated from a Gaussian smearing of 0.2 eV. Each energy had a search for lower electronic states. rev-vdW-DF2's also tested for a magnet, and the other methods have spin only where it found one. Free molecules and solids were relaxed in rev-vdW-DF2 too, in cells and meshes of their own, and each method has one cutoff for them and the slab. Atoms count as bonded within 1.22 times the sum of their covalent radii plus 0.1 Å, and hollows of different stacking aren't told apart. Wavenumbers are with the slab held still, so by the reduced mass the stretch of a bond to one of its atoms is too low, by up to about half where that atom is much the lighter.", "search": "The learned potential PET-MAD relaxed 112 starts, which were made by docking it at random sites. It then tried 96 changes to the lowest. Another learned potential relaxed 144 more starts. DFT relaxed 5 of the proposed structures.", "known_errors": ["Against 9 binding energies of H, O and small molecules on Ru, Rh and Ir, derived from measurements, the mean absolute error was 0.33 eV (29% of the mean size) in rev-vdW-DF2, 0.49 (43%) in r²SCAN+rVV10, 0.33 (29%) in optB88-vdW and 0.29 (25%) in RPBE. In rev-vdW-DF2, all of them were too strong. RPBE's error is mostly that of NH₃ and two alkanes, which it binds too weakly or not at all. In rev-vdW-DF2, 7 differences between them of over 0.2 eV (0.61 on average) were 25% off, and 100% had the right sign. So rev-vdW-DF2 missed our pass mark (0.2 eV and 25%, with differences under 50% off and 85% right in sign). Trends between faces are barely tested. No measured case had a halogen, a precursor or a large ligand, or was on Mo or a compound.", "In all 26 whole reactions that were checked against tabulated enthalpies (of metal halides, carbonyls and RuO₄), all four methods put the way from the gaseous precursor to the film too far uphill, by a mean 1.6 to 1.9 eV a molecule (47% to 57% of the mean size). Their spread doesn't show this error, and how it's shared among the steps is unknown.", "A random 75 early fragments were searched again, about three times as hard and from another seed. In rev-vdW-DF2 that found a state over 0.1 eV lower (3% of a mean formation energy) in 6 of them, by at most 0.8 eV. The larger ones among them had had about 50 to 65 starts on PET-MAD, where later ones have 112."], "first_starts_that_became_something_else_on_PET-MAD": {"RhH(CH2CHCCH2)*": 4, "Rh(CH2CHCCH2)* + H*": 4, "Rh* + CH2CHCHCH2*": 4, "RhH(CHCHCHCH)* + H*": 1, "others": 1}, "formation_energy_eV": {"reaction": "Rh(solid) + 4 CH4(g) → Rh(CH2CHCHCH2)* + 5 H2(g)", "rev-vdW-DF2": 3.01, "r²SCAN+rVV10": 3.21, "optB88-vdW": 2.97, "RPBE": 4.38, "range": "1.41 eV, 42% of their mean size (0.24 eV without RPBE)", "signs": "agree"}, "in_rev-vdW-DF2": {"bonded": "Rh to 4 Rh; C to 1 Rh (×2)", "bonds_to_the_slab_Å": {"Rh1–Rh(s)": [2.49, 2.52, 2.59, 2.6], "C7–Rh(s)": [2.22], "C9–Rh(s)": [2.1]}, "own_bonds_Å": {"Rh1–C2": 2.1, "Rh1–C5": 2.18, "C2–C5": 1.42, "C5–C7": 1.46, "C7–C9": 1.46}, "bader_charge_e": -0.03, "bader_charges_e": {"Rh1": 0.11, "C2": -0.12, "C5": -0.07, "C7": -0.07, "C9": -0.11}, "work_function_eV": {"clean": 5.37, "with_it": 4.63}, "d_band_centre_of_the_bonded_atoms_when_clean_eV": -1.69, "largest_move_of_a_slab_atom_Å": 0.24, "wavenumbers_cm-1": "61 81 108 135 157 175 284 304 403 429 475 514 627 687 808 867 892 902 946 990 1102 1170 1188 1260 1378 1399 1452 2922 2958 3001 3002 3018 3087", "poses_and_their_eV_above_it_on_the_structures_mesh": [["Rh to 4 Rh; C to 1 Rh (×2)", 0.0], ["Rh to 4 Rh; C to 1 Rh (×4)", 0.03], ["Rh to 4 Rh; C to 1 Rh (×3)", 0.11], ["Rh to 4 Rh; C to 1 Rh (×2)", 0.12]], "structure_Å": "Rh1 0.00 0.00 1.70; C2 -0.55 -0.57 3.64; H3 -1.52 -0.12 3.86; H4 0.25 -0.35 4.35; C5 -0.48 -1.77 2.87; H6 0.42 -2.39 2.94; C7 -1.64 -2.40 2.24; H8 -2.61 -1.93 2.48; C9 -1.65 -3.85 2.09; H10 -2.62 -4.33 2.33; H11 -0.81 -4.39 2.54; Rh(s) -1.38 1.25 0.04; Rh(s) -1.44 -1.55 0.20; Rh(s) 1.40 1.28 0.04; Rh(s) 1.38 -1.46 0.04; Rh(s) -1.37 -4.17 0.03"}, "run_times": ["a search for a fragment's poses with the learned potential PET-MAD (91 atoms): 659 s on 16 vCPUs (AMD EPYC).", "relaxations with a learned potential, and not DFT (91 atoms): 13 s on one shared H100.", "rev-vdW-DF2 relaxation of a slab, 6 runs (80 to 91 atoms): 67 to 650 s each on 16 vCPUs (AMD EPYC, Intel Xeon).", "rev-vdW-DF2 single point on a slab, with a search for lower electronic states, 4 runs (80 to 91 atoms): 36 to 755 s each on 16 vCPUs (AMD EPYC, Intel Xeon).", "r²SCAN+rVV10 single point on a slab, with a search for lower electronic states, 2 runs (80 to 91 atoms): 157 to 321 s each on 16 vCPUs (AMD EPYC).", "optB88-vdW single point on a slab, with a search for lower electronic states, 2 runs (80 to 91 atoms): 72 to 129 s each on 16 vCPUs (AMD EPYC, Intel Xeon).", "RPBE single point on a slab, with a search for lower electronic states, 2 runs (80 to 91 atoms): 50 to 153 s each on 16 vCPUs (AMD EPYC, Intel Xeon).", "rev-vdW-DF2 force constants of an adsorbate by finite differences in the DFT code, 2 runs (91 atoms): 978 to 1,726 s each on 16 vCPUs (Intel Xeon)."]}